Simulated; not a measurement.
{"formula": "Sc2O3", "space_group": "Ia-3", "property": "a dopant's or impurity's charge states, levels and formation energy", "of": {"defect": "Ni on Sc's site", "site": ["Sc", "8a", 0, 0, 0]}, "series": ["Guests on Sc's site in Sc2O3 (Ia-3)", "Ni on Sc's site in different crystals"], "results": {"r²SCAN": {"method": {"name": "r²SCAN supercell at one k-point, searched from several starting structures in PBEsol, corrected for its size, and set against HSE06's band edges, with the energies of the states that are stable or nearly so from a larger supercell of 160 atoms", "program": "VASP 6.6.1 for the supercells and the alignment of the band edges, and our DFT code for the host's permittivities, gap in HSE06 and competing phases, with our own scripts for the search, the relaxations and the size correction", "known_error": "As it's run here, against 45 measured levels of 3d metals on a site (19 in Si or Ge), this method was 0.21 eV off on average, or 17% of the gap (101% at worst), and mostly too high, where guessing mid-gap is 24% off. Any that it didn't find in the gap (8) count as at its edge. That missed our pass mark, since it often mistook the change from one guest to another. As it's run here, 30 levels of 3d metals were 0.19 eV from measured ones on average, or 22% of their mean depth, and mostly too high. Any that it didn't find in the gap (1) count as at its edge. The tests of the method as it's run here weren't blind: the calculation, and our rules for which values count, were refined after results on those cases had been seen, though nothing was fitted to them. With earlier builds and no larger supercell, a blind test passed our mark on 28 levels of Ti to Cu, nearly all in tetrahedral semiconductors, whose depths were 0.18 eV from measured ones on average (21% of the mean depth), though both in gaps of over 3.5 eV were 0.8 eV too high. Formation energies were checked only for 8 interstitial 3d metals in Si, and were 0.43 eV (16%) from measured ones on average, and mostly too low.", "formation_energies": "They are VASP's, all lowered by 0.01 eV, which is our DFT code's difference from it on single points at a charge of −1, each with its own elements. That is because VASP's PAW files here are lighter."}, "values": {"host_band_gap_in_HSE06_eV": 5.69, "stable_charges": [1, 0, -1, -3], "further_charges_may_be_stable": true, "transition_levels": [{"charges": "+1/0", "above_valence_band_eV": 1.72, "below_conduction_band_eV": 3.98}, {"charges": "0/-1", "above_valence_band_eV": 1.96, "below_conduction_band_eV": 3.73}, {"charges": "-1/-3", "above_valence_band_eV": 5.28, "below_conduction_band_eV": 0.41}], "formation_energy_with_fermi_level_at_valence_band_top_eV": {"+1": -0.59, "0": 1.13, "-1": 3.09, "-2": 8.44, "-3": 13.65}, "formation_energy_with_fermi_level_in_mid_gap_eV": 0.24, "growth_for_these_energies": {"favours_the_defect": "most", "chemical_potentials_from_elements_at_0_K_eV": {"Ni": -1.31, "Sc": -8.01}, "in_equilibrium_with": ["O₂ gas at 1000 K and 1 bar", "solid NiO from the Materials Project"]}, "unpaired_electrons": {"+1": 0, "0": 1, "-1": 2, "-3": 0}, "capture_of_a_carrier": {"charge_before": 0, "captures": "electron", "zero_phonon_line_eV": 3.73, "relaxation_energy_eV": 1.12, "mean_phonon_energy_meV": 68, "huang_rhys_factor": 16.5, "classical_barrier_to_nonradiative_capture_eV": 1.51, "emission_peak_if_radiative_eV": 2.61, "emission_width_at_300_K_eV": 0.7}}, "bader_charges": {"method": "Bader's partition of r²SCAN's density in our DFT code, on VASP's structures and spins, in units of e. They are usually much smaller than formal charges.", "by_the_cell's_charge": {"+1": {"guest": 1.57, "atom_that_it_replaces": 2.1, "nearest_neighbours": [{"element": "O", "count": 6, "mean_charge": -1.22, "in_the_perfect_crystal": -1.4}]}, "0": {"guest": 1.46, "atom_that_it_replaces": 2.1, "nearest_neighbours": [{"element": "O", "count": 6, "mean_charge": -1.29, "in_the_perfect_crystal": -1.4}]}, "−1": {"guest": 1.3, "atom_that_it_replaces": 2.1, "nearest_neighbours": [{"element": "O", "count": 6, "mean_charge": -1.36, "in_the_perfect_crystal": -1.4}]}, "−3": {"guest": 0.25, "atom_that_it_replaces": 2.1, "nearest_neighbours": [{"element": "O", "count": 2, "mean_charge": -1.33, "in_the_perfect_crystal": -1.4}]}}}, "second_code": {"method": "Our DFT code repeated the stable states in r²SCAN as single points on VASP's structures and spins, with its own PAW files and its own energies of the elements. It then searched each for a lower electronic state, with the spin free and the atoms held. The structures, the band edges, any change in a larger supercell and any hydrogen-like estimate are taken from the first calculation, so those aren't checked.", "levels_above_valence_band": {"(+1/0)": {"VASP_eV": 1.72, "dft_eV": 1.73, "difference_as_percent_of_the_gap": 0.2}, "(0/−1)": {"VASP_eV": 1.96, "dft_eV": 1.95, "difference_as_percent_of_the_gap": -0.2}, "(−1/−3)": {"VASP_eV": 5.28, "dft_eV": 5.27, "difference_as_percent_of_the_gap": -0.2}}, "formation_energy_from_the_elements_in_mid_gap": {"VASP_eV": 6.95, "dft_eV": 6.94, "difference_as_percent": -0.1}, "search_by_charge": {"+1": "It found no state more than 0.05 eV lower.", "0": "It found no state more than 0.05 eV lower.", "−1": "It found no state more than 0.05 eV lower.", "−3": "It found no state more than 0.05 eV lower."}}, "g0w0": {"method": "Our DFT code ran G₀W₀ from r²SCAN, without spin–orbit coupling, on the host's own cell, with a k-mesh of 2×2×2, and on the defect's closed shells, with the supercell's 80 sites and one k-point. A closed shell's quasiparticle gives the level with the atoms held, and our own code corrects that for the cell's size, taking its charge as a point. VASP's energy of the relaxation that follows is added where an electron leaves, and subtracted where one arrives. A level that takes several electrons at once is the mean of its steps. These levels weren't converged in the cell's size or checked against measurements, and a d or f level can depend strongly on the functional from which G₀W₀ starts.", "host's_gap_eV": 6.34, "levels": {"(+1/0)": {"r²SCAN's_level_as_percent_of_HSE06's_gap": 30, "G₀W₀'s_level_above_its_valence_band_eV": 1.9, "as_percent_of_its_gap": 30, "steps": [{"from_charge": 1, "to_charge": 0, "G₀W₀'s_level_with_the_atoms_held_eV": 2.92, "r²SCAN's_relaxation_energy_eV": 1.02}]}}}}, "HSE06": {"method": {"name": "HSE06 supercell at one k-point, with the atoms relaxed from where r²SCAN left them after a search in PBEsol, and also from where the other hybrid did, and corrected for its size, with r²SCAN's changes of energy in a larger supercell of 160 atoms", "program": "Our DFT code, after the semilocal runs in VASP 6.6.1, with our own scripts for the search, the relaxations and the size correction", "known_error": "As it's run here, against 45 measured levels of 3d metals on a site (19 in Si or Ge), this method was 0.18 eV off on average, or 16% of the gap (101% at worst), where guessing mid-gap is 24% off. Any that it didn't find in the gap (7) count as at its edge. That missed our pass mark, since it often mistook the change from one guest to another. As it's run here, 30 levels of 3d metals were 0.18 eV from measured ones on average, or 21% of their mean depth. Any that it didn't find in the gap (5) count as at its edge. The tests of the method as it's run here weren't blind: the calculation, and our rules for which values count, were refined after results on those cases had been seen, though nothing was fitted to them."}, "values": {"host_band_gap_eV": 5.71, "stable_charges": [1, 0, -1, -2], "further_charges_may_be_stable": true, "transition_levels": [{"charges": "+1/0", "above_valence_band_eV": 1.23, "below_conduction_band_eV": 4.48}, {"charges": "0/-1", "above_valence_band_eV": 1.51, "below_conduction_band_eV": 4.21}, {"charges": "-1/-2", "above_valence_band_eV": 5.52, "below_conduction_band_eV": 0.19}], "capture_of_a_carrier": {"charge_before": 0, "captures": "electron", "zero_phonon_line_eV": 4.21, "relaxation_energy_eV": 1.35, "mean_phonon_energy_meV": 69, "huang_rhys_factor": 19.5, "classical_barrier_to_nonradiative_capture_eV": 1.52, "emission_peak_if_radiative_eV": 2.86, "emission_width_at_300_K_eV": 0.77}}}, "DD-RSH-CAM": {"method": {"name": "DD-RSH-CAM supercell at one k-point, with the atoms relaxed from where r²SCAN left them after a search in PBEsol, and also from where the other hybrid did, and corrected for its size, with r²SCAN's changes of energy in a larger supercell of 160 atoms", "program": "Our DFT code, after the semilocal runs in VASP 6.6.1, with our own scripts for the search, the relaxations and the size correction", "known_error": "As it's run here, against 42 measured levels of 3d metals on a site (19 in Si or Ge), this method was 0.23 eV off on average, or 19% of the gap (89% at worst), where guessing mid-gap is 24% off. Any that it didn't find in the gap (7) count as at its edge. That missed our pass mark, since it often mistook the change from one guest to another. It gave no value for 3 more. As it's run here, 27 levels of 3d metals were 0.44 eV from measured ones on average, or 51% of their mean depth. We count that as a miss. Any that it didn't find in the gap (7) count as at its edge. It gave no value for 3 more, which may be the harder ones. The tests of the method as it's run here weren't blind: the calculation, and our rules for which values count, were refined after results on those cases had been seen, though nothing was fitted to them."}, "values": {"host_band_gap_eV": 7.28, "stable_charges": [2, 0, -1], "further_charges_may_be_stable": true, "transition_levels": [{"charges": "+2/0", "above_valence_band_eV": 1.18, "below_conduction_band_eV": 6.1}, {"charges": "0/-1", "above_valence_band_eV": 2.02, "below_conduction_band_eV": 5.25}], "capture_of_a_carrier": {"charge_before": 0, "captures": "electron", "zero_phonon_line_eV": 5.25, "relaxation_energy_eV": 1.15, "mean_phonon_energy_meV": 73, "huang_rhys_factor": 15.8, "classical_barrier_to_nonradiative_capture_eV": 3.65, "emission_peak_if_radiative_eV": 4.1, "emission_width_at_300_K_eV": 0.73}}}}, "formation_energy_from_the_elements_in_mid_gap": {"about": "The guest comes from its element at 0 K, and any atom that it replaces returns to its own, so no compound limits their chemical potentials. The Fermi level is in the middle of HSE06's gap, and each method has its own lowest charge there. The elements have r²SCAN's structures and magnetic orders in each method, but for weak moments and moves worth under 0.05 eV, and any change that r²SCAN found in a larger supercell is added in each. Unless it's noted otherwise, the r²SCAN and rev-vdW-DF2 values are VASP's, shifted by our DFT code's difference from it on single points in r²SCAN. The HSE06 value comes from the same code and supercells as its levels, with no dispersion forces. The rev-vdW-DF2 value comes from single points in VASP on r²SCAN's structures and spins, at each charge within 0.5 eV of the lowest in r²SCAN. HSE06's and rev-vdW-DF2's formation energies haven't been checked against measurements. HSE06's value rests on elemental Ni and Sc, and a hybrid is poorly suited to a magnetic metal.", "r²SCAN": {"program": "VASP, shifted towards our DFT code", "charge": -1, "energy_eV": 6.94}, "HSE06": {"program": "our DFT code", "charge": -1, "energy_eV": 6.27, "by_charge_with_fermi_level_at_valence_band_top_eV": {"+1": 6.39, "0": 7.62, "−1": 9.13, "−2": 14.65}}, "rev-vdW-DF2": {"program": "VASP, shifted towards our DFT code", "charge": -1, "energy_eV": 7.42}, "agreement": {"on_the_sign": "they agree", "spread_eV": 1.15, "spread_as_percent_of_the_mean_size": 17}}, "explaining_quantities": {"about": "These are for the first supercell, and the charges that came out stable, except those whose energy is only an estimate. Each functional relaxes from the last one's structure, and stops once it's predicted to gain under 8 meV more (16 in r²SCAN, after its first step), so distances may be a few hundredths of an Å off its own minimum, or still the last one's. One k-point can split bonds that should be equal, by as much as 6% for a soft centre in a narrow gap, and so a splitting of that size doesn't show a real distortion. A guest's move off its site may be false too. Orbitals are Kohn–Sham ones at the supercell's one k-point, which misses the band edges, and count from that functional's own valence-band top with no correction for the cell's charge, so they aren't transition levels. The nearest atoms needn't all be bonded.", "host_band_edges_on_r²SCAN's_structure_with_the_mean_potentials_aligned": {"r²SCAN": {"valence_band_top_eV": 0.0, "conduction_band_bottom_eV": 4.45}, "HSE06": {"valence_band_top_eV": -0.68, "conduction_band_bottom_eV": 5.02}}, "host_static_permittivity_in_r²SCAN_principal_values": [15.6, 15.6, 15.6], "r²SCAN": {"moments_and_shares": "within VASP's atomic spheres", "nearest_atoms_of_the_replaced_atom_Å": {"O": [2.12, 2.12, 2.12, 2.12, 2.12, 2.12]}, "by_charge": {"+1": {"nearest_atoms_Å": {"O": [1.93, 1.93, 1.93, 1.94, 1.94, 1.94]}, "guest_off_its_site_Å": 0.0, "largest_move_of_a_host_atom_Å": 0.2, "the_cell's_moment_μB": 0, "highest_filled_orbital": {"eV": -0.08, "percent_on_the_guest": 3}, "lowest_empty_orbital": {"eV": 1.64, "percent_on_the_guest": 55}}, "0": {"no_atom_moved_in_this_functional": true, "nearest_atoms_Å": {"O": [1.95, 1.95, 1.97, 1.97, 2.16, 2.16]}, "guest_off_its_site_Å": 0.0, "largest_move_of_a_host_atom_Å": 0.17, "the_cell's_moment_μB": 1, "moment_on_the_guest_μB": 0.91, "highest_filled_orbital": {"eV": 0.72, "percent_on_the_guest": 42}, "lowest_empty_orbital": {"eV": 1.6, "percent_on_the_guest": 52}}, "-1": {"no_atom_moved_in_this_functional": true, "nearest_atoms_Å": {"O": [2.12, 2.12, 2.12, 2.13, 2.13, 2.13]}, "guest_off_its_site_Å": 0.0, "largest_move_of_a_host_atom_Å": 0.05, "the_cell's_moment_μB": 2, "moment_on_the_guest_μB": 1.67, "highest_filled_orbital": {"eV": 0.94, "percent_on_the_guest": 85}, "lowest_empty_orbital": {"eV": 4.23, "percent_on_the_guest": 81}}, "-3": {"nearest_atoms_Å": {"O": [1.85, 1.85, 2.51, 2.76], "Sc": [2.61, 2.64]}, "guest_off_its_site_Å": 1.22, "largest_move_of_a_host_atom_Å": 0.29, "the_cell's_moment_μB": 0, "highest_filled_orbital": {"eV": 3.2, "percent_on_the_guest": 90}, "lowest_empty_orbital": {"eV": 4.79, "percent_on_the_guest": 2}}}}, "HSE06": {"moments_and_shares": "Hirshfeld's and Voronoi's, in our DFT code", "nearest_atoms_of_the_replaced_atom_Å": {"O": [2.12, 2.12, 2.12, 2.12, 2.12, 2.12]}, "by_charge": {"+3": {"is_settled": false, "nearest_atoms_Å": {"O": [1.92, 1.92, 1.92, 1.92, 1.92, 1.92]}, "guest_off_its_site_Å": 0.0, "largest_move_of_a_host_atom_Å": 0.23, "the_cell's_moment_μB": 2, "moment_on_the_guest_μB": 0.0, "highest_filled_orbital": {"eV": 0.06, "percent_on_the_guest": 0}, "lowest_empty_orbital": {"eV": 1.52, "percent_on_the_guest": 0}}, "+1": {"nearest_atoms_Å": {"O": [1.92, 1.92, 1.92, 1.92, 1.92, 1.92]}, "guest_off_its_site_Å": 0.0, "largest_move_of_a_host_atom_Å": 0.21, "the_cell's_moment_μB": 0, "highest_filled_orbital": {"eV": -0.1, "percent_on_the_guest": 0}, "lowest_empty_orbital": {"eV": 3.01, "percent_on_the_guest": 50}}, "0": {"nearest_atoms_Å": {"O": [1.95, 1.95, 1.96, 1.96, 2.16, 2.16]}, "guest_off_its_site_Å": 0.0, "largest_move_of_a_host_atom_Å": 0.17, "the_cell's_moment_μB": 1, "moment_on_the_guest_μB": 0.97, "highest_filled_orbital": {"eV": 0.34, "percent_on_the_guest": 18}, "lowest_empty_orbital": {"eV": 2.81, "percent_on_the_guest": 48}}, "-1": {"nearest_atoms_Å": {"O": [2.14, 2.14, 2.14, 2.14, 2.14, 2.14]}, "guest_off_its_site_Å": 0.0, "largest_move_of_a_host_atom_Å": 0.05, "the_cell's_moment_μB": 2, "moment_on_the_guest_μB": 1.73, "highest_filled_orbital": {"eV": 0.45, "percent_on_the_guest": 22}, "lowest_empty_orbital": {"eV": 5.97, "percent_on_the_guest": 0}}, "-2": {"nearest_atoms_Å": {"O": [1.99, 2.0, 2.01, 2.82, 2.89, 2.93]}, "guest_off_its_site_Å": 0.87, "largest_move_of_a_host_atom_Å": 0.3, "the_cell's_moment_μB": 1, "moment_on_the_guest_μB": 0.98, "highest_filled_orbital": {"eV": 2.86, "percent_on_the_guest": 84}, "lowest_empty_orbital": {"eV": 6.0, "percent_on_the_guest": 0}}}}, "DD-RSH-CAM": {"moments_and_shares": "Hirshfeld's and Voronoi's, in our DFT code", "nearest_atoms_of_the_replaced_atom_Å": {"O": [2.12, 2.12, 2.12, 2.12, 2.12, 2.12]}, "by_charge": {"+3": {"is_settled": false, "nearest_atoms_Å": {"O": [1.9, 1.92, 1.96, 1.99, 2.02, 2.34]}, "guest_off_its_site_Å": 0.34, "largest_move_of_a_host_atom_Å": 0.9, "the_cell's_moment_μB": 0, "moment_on_the_guest_μB": -1.62, "highest_filled_orbital": {"eV": -0.03, "percent_on_the_guest": 6}, "lowest_empty_orbital": {"eV": 2.72, "percent_on_the_guest": 17}}, "+2": {"nearest_atoms_Å": {"O": [2.02, 2.02, 2.02, 2.02]}, "guest_off_its_site_Å": 0.0, "largest_move_of_a_host_atom_Å": 0.27, "the_cell's_moment_μB": 5, "moment_on_the_guest_μB": 2.42, "highest_filled_orbital": {"eV": -0.05, "percent_on_the_guest": 0}, "lowest_empty_orbital": {"eV": 3.46, "percent_on_the_guest": 1}}, "0": {"nearest_atoms_Å": {"O": [2.03, 2.03, 2.03, 2.03, 2.03, 2.03]}, "guest_off_its_site_Å": 0.0, "largest_move_of_a_host_atom_Å": 0.1, "the_cell's_moment_μB": 3, "moment_on_the_guest_μB": 2.44, "highest_filled_orbital": {"eV": -0.04, "percent_on_the_guest": 0}, "lowest_empty_orbital": {"eV": 5.51, "percent_on_the_guest": 86}}, "-1": {"nearest_atoms_Å": {"O": [2.15, 2.15, 2.15, 2.15, 2.15, 2.15]}, "guest_off_its_site_Å": 0.0, "largest_move_of_a_host_atom_Å": 0.05, "the_cell's_moment_μB": 2, "moment_on_the_guest_μB": 1.83, "highest_filled_orbital": {"eV": 0.15, "percent_on_the_guest": 7}, "lowest_empty_orbital": {"eV": 7.54, "percent_on_the_guest": 0}}}}}, "structure": {"host": {"relaxed_in": "r²SCAN", "relaxed_by": "our DFT code", "cell": {"a": 9.834}, "sites": [["Sc", "8a", 0, 0, 0], ["Sc", "24d", 0.2859, 0, 0.25], ["O", "48e", 0.0955, 0.1415, 0.6312]], "starting_structure": "a measured one from the Crystallography Open Database"}, "defect_in_r²SCAN": {"supercell_vectors_Å": [[0.0, 0.0, -9.834], [0.0, 9.834, 0.0], [9.834, 0.0, 0.0]], "the_16_nearest_atoms_from_the_guest_by_charge_Å": {"+1": [["O", 0.8, -1.26, -1.22], ["O", 1.22, -0.8, 1.26], ["O", -1.27, -1.22, 0.8], ["O", 1.27, 1.22, -0.81], ["O", -0.8, 1.27, 1.22], ["O", -1.22, 0.8, -1.27], ["Sc", 2.43, -2.07, -0.02], ["Sc", -2.43, 2.07, 0.02], ["Sc", -2.07, -0.02, 2.43], ["Sc", 0.01, -2.44, 2.07], ["Sc", -0.02, 2.43, -2.07], ["Sc", 2.07, 0.02, -2.44], ["Sc", 2.45, 2.8, 0.03], ["Sc", 2.8, 0.05, 2.45], ["Sc", -2.45, -2.8, -0.04], ["Sc", -0.04, -2.45, -2.8]], "0": [["O", 0.83, -1.29, -1.2], ["O", -0.83, 1.29, 1.2], ["O", 1.28, 1.24, -0.83], ["O", -1.28, -1.24, 0.83], ["O", -1.32, 0.95, -1.42], ["O", 1.32, -0.95, 1.42], ["Sc", 2.06, 0.02, -2.42], ["Sc", -2.06, -0.02, 2.42], ["Sc", 2.44, -2.07, 0.02], ["Sc", -2.44, 2.07, -0.02], ["Sc", -0.04, 2.44, -2.09], ["Sc", 0.04, -2.44, 2.09], ["Sc", 2.44, 2.79, 0.03], ["Sc", -2.44, -2.79, -0.03], ["Sc", 0.03, 2.44, 2.79], ["Sc", -0.03, -2.44, -2.79]], "-1": [["O", -0.94, 1.4, 1.29], ["O", 0.94, -1.4, -1.29], ["O", 1.4, 1.29, -0.94], ["O", 1.29, -0.94, 1.4], ["O", -1.4, -1.3, 0.94], ["O", -1.3, 0.94, -1.4], ["Sc", 2.08, 0.01, -2.42], ["Sc", -2.08, -0.01, 2.42], ["Sc", 2.42, -2.08, -0.01], ["Sc", -0.01, 2.42, -2.08], ["Sc", -2.42, 2.08, 0.01], ["Sc", 0.01, -2.42, 2.08], ["Sc", 2.79, -0.01, 2.44], ["Sc", 0.0, 2.44, 2.79], ["Sc", 2.44, 2.79, 0.0], ["Sc", -2.79, 0.0, -2.44]], "-3": [["O", 1.27, 0.13, -1.33], ["O", -1.4, 0.34, 1.15], ["O", -1.74, -0.07, -1.8], ["Sc", 2.03, 1.64, -0.15], ["Sc", -0.31, 1.27, -2.29], ["O", 1.02, -2.21, 1.31], ["O", 0.55, 2.51, 1.15], ["Sc", -0.31, 1.29, 2.58], ["Sc", -2.75, 0.94, -0.27], ["O", 0.77, -2.73, -1.63], ["O", -1.91, -2.53, 0.88], ["O", 3.22, 0.15, 0.73], ["O", -1.78, 2.55, -1.16], ["O", 0.95, 2.88, -1.58], ["Sc", 1.77, -1.23, -2.69], ["Sc", 2.43, -1.14, 2.2]]}}}, "notes": {"on all the methods": ["Charges from +3 to −3 were calculated, in a supercell of 80 atoms whose images lie 9.8 Å apart. There, at one mean-value k-point, away from Γ, VASP relaxed 156 defect structures with PBEsol, and then, with r²SCAN, the best at each charge that the defect held. A relaxation stops, often at its first step in the second functional, once it is predicted to gain under 4 meV more in the first or 8 meV in the second (16 after its first step), and that gain is counted. One that runs out of steps may have up to 50 meV left. The size correction (after Kumagai and Oba) uses a static permittivity of 15.6. Of the structures in PBEsol, 40 began from random distortions on the reported site, at charges of +3, +1, 0, −1, −2 and −3, and twelve of these came to no usable end. Where PBEsol left other forms near the best there, the lowest few were relaxed in r²SCAN too. Next, eleven in PBEsol began from the best structure of a nearby charge. Last, at +1, nine in PBEsol began with two of the host's O atoms joined. That stage found no clearly lower state that is counted. Each of two sites of Sc had its own search through the charges. The numbers here are for the site Sc1, on which the defect costs least in r²SCAN, to within 0.05 eV, at a charge of 0.", "The levels on the other site are only for information, and are from r²SCAN's energies in the first supercell, counted from HSE06's valence-band top. On Sc2 it costs 0.22 eV more in mid-gap, and has (+3/+1) at 0.46 eV; (+1/0) at 1.39 eV; (0/−1) at 1.94 eV; (−1/−2) at 4.74 eV; (−2/−3) at 5.28 eV.", "Only the nearest neighbours are listed, so longer bonds may be left out.", "An element's sites are numbered in the order in which the structure lists them.", "Every value leaves out spin–orbit coupling, which in r²SCAN hardly changes the host's gap.", "The host was relaxed with its symmetry kept. On a coarser k-mesh that both codes took, VASP's gap with the supercell's PAW files differs from our DFT code's in HSE06 by −0.010 eV (−0.2%), and in DD-RSH-CAM by +0.015 eV (+0.2%).", "DD-RSH-CAM's share of exact exchange comes from the electronic permittivity in r²SCAN, and wasn't made self-consistent. Fitted to the screening in the random-phase approximation on r²SCAN's bands, its inverse range is 1.45 Å⁻¹.", "The search can still miss a lower structure. In 91 settled defects of a random sample, twelve further random starting structures at each charge that they held lowered the least energy at some Fermi level by over 0.1 eV in 11, in r²SCAN's first supercell. The median of those falls was 0.4 eV (17% of the gap), and the largest 1.9 eV. Counting unstable charges too, 27 of 424 states fell by over 0.1 eV. This record's values include no such further random structures.", "To scale any error here, 0.1 eV is 1.8% of this crystal's gap in HSE06. The tests and other runs of ours that the methods' notes cite mostly used earlier builds of the programs."], "on r²SCAN": ["Aligned by the mean electrostatic potential, HSE06's valence-band top lies 0.68 eV below r²SCAN's, and its conduction-band bottom 0.57 eV above r²SCAN's, whose gap is 4.45 eV with the supercell's settings. Unless it is said below, a deep level stays put while those edges move, so its depth changes by that edge's shift.", "With r²SCAN, VASP also relaxed the states that are stable or nearly so in a larger supercell, of 160 atoms whose images lie 13.9 Å apart, and corrected them likewise. That changed their energies by +0.06 eV at +3, 0.00 eV at +1, 0.00 eV at 0, +0.02 eV at −1, +0.01 eV at −2 and +0.02 eV at −3. The results include those changes, while the structures and the relaxation that follows a capture are the first cell's. Any other charge takes the change of the nearest one that was repeated. Counting from the valence-band top, the first cell alone gave (+1/0) at 1.72 eV; (0/−1) at 1.95 eV; (−1/−3) at 5.28 eV.", "The level (−1/−3) takes more than one electron at once, but there the charge −2 lies 0.07 eV higher, so near that a negative U isn't shown.", "At a charge of −1, with two unpaired electrons and 85% of the atoms' spin on one Ni, it has 6 O at 2.13 Å, where Sc had 6 O at 2.12 Å. At a charge of 0, with one unpaired electron and 76% of the atoms' spin on one Ni, it has 6 O at 1.95 to 2.16 Å, where Sc had 6 O at 2.12 Å. At a charge of +1, it has 6 O at 1.93 Å, where Sc had 6 O at 2.12 Å. At a charge of −3, it has 2 O at 1.85 Å, where Sc had 6 O at 2.12 Å (of which 4 O are now 2.51 to 3.29 Å away), and lies 1.2 Å off the site.", "At a charge of +3 it or the atoms near it can rearrange, but the best such structure that was found isn't stable: it has 6 O at 1.83 to 1.94 Å, where Sc had 6 O at 2.12 Å, and lies 0.3 Å off the site, and 2 O atoms have moved 0.6 to 0.7 Å towards the defect's site, and two O have formed a bond of 1.51 Å.", "At a charge of 0 the defect can capture an electron from the conduction-band bottom, which frees 3.73 eV. The atoms then move, by 1.7 amu^½ Å in mass-weighted distance, and give 1.12 eV to phonons, so the emission peaks at 2.61 eV. Of that relaxation, 0.32 eV is the correction for the cell's size, mostly for the ions' polarisation beyond it. The motion and its forces are only those within the cell. By the forces that set off that motion, the phonons' mean energy is 68 meV, and so the Huang–Rhys factor is 17. That makes the band 0.65 eV wide at half its height in the cold, and 0.70 eV at 300 K. The two states' parabolas cross 1.5 eV up, which is the classical barrier to capture without light. Any error in HSE06's gap passes into these energies. Stiff modes rule the phonons' mean energy, so the Huang–Rhys factor is a lower bound. This isn't the light of a transition within Ni's own d or f shells, which wasn't calculated. In our tests of an earlier version of this method in GaN, emission peaks were 0.15 to 0.9 eV too low, or 4 to 26% of its gap.", "Where Ni has a partly filled d or f shell, its levels are less sure, since r²SCAN misplaces such a shell. At a charge of +3 a state with two unpaired electrons lay lowest in PBEsol, but had some of its charge in a band. So the one that was kept, with no unpaired electrons, may be an excited state, and that charge more stable than it seems.", "With the Fermi level at the valence-band top, the formation energy is 0.65 eV at a charge of +2. By these runs that charge is never stable, and in a larger cell the defect may not keep it.", "No formation energy is given at a charge of +3, where the spin that lay lowest in PBEsol had some of its charge in a band, so that the one that was kept may be an excited state.", "O₂ is taken as no richer than at 1000 K and 1 bar, and all else is at 0 K. With the Fermi level less than 0.59 eV above the valence-band top, or less than 2.61 eV below the conduction-band bottom, its energy is below zero, so it would form until it had pushed the Fermi level back.", "The level (−1/−3) lies inside r²SCAN's own conduction band, and would leave the gap if it moved with that edge to HSE06's. HSE06 often makes so wide a gap too narrow, by a few tenths of an eV or, in the widest, by over 2 eV, so levels may lie further from one edge or both than is given, and one just inside the true gap may be missed. The edges' error also passes into the formation energies of charged states, and of those with a shallow or localised carrier.", "The chemical potentials rest on energies at 0 K in r²SCAN, by our DFT code, of the elements, the host and any competing phases, each relaxed within its symmetry and searched for lower magnetic states in small cells. Those phases were picked from lists of known and predicted crystals by earlier calculations and learned potentials' estimates, so one may have been missed. Unmeasured cells that seem to be only the host with a little of the guest weren't counted."], "on HSE06": ["Our DFT code then relaxed the perfect cell and 14 of the defect's structures in HSE06, on the same lattice. The perfect cell's atoms moved by up to 0.01 Å, which gained 0.02 eV, and the defect's structures were given the same moves beforehand. The valence-band top and the gap of 5.71 eV are HSE06's by our DFT code for the crystal's own cell, whose atoms were relaxed likewise, but on a k-mesh and with its symmetry kept. That widened the gap by 0.02 eV.", "At a charge of +3 the last holes include some on the host's atoms, up to 6.4 Å from the guest. Their level of 0.19 eV is hardly deeper, if at all, than that of a hole in the perfect crystal, which we estimate at 0.29 eV. So that charge isn't counted. Whether a charge more positive than +1 is stable isn't known.", "At each structure's end our DFT code searched for a lower electronic state, with the net spin free. The atoms were held in that search, so it can miss a state that is lower only once they have moved. At a charge of +2 the state that counts is that search's, with three unpaired electrons, and lies 0.27 eV below the state with five unpaired electrons from which the search began, which is part of its gain on relaxing.", "At a charge of +3 the defect was also relaxed from the structure and spin that it has in DD-RSH-CAM, which gave no clearly lower state that it holds tightly. At a charge of +2 the defect was also relaxed from the structure and spin that it has in DD-RSH-CAM, which gave the state that counts, whose gain on relaxing is from there. At a charge of +1 the defect was also relaxed from the structure and spin that it has in DD-RSH-CAM, which gave no clearly lower state that it holds tightly. At a charge of 0 the defect was also relaxed from the structure and spin that it has in DD-RSH-CAM, which gave no clearly lower state that it holds tightly. At a charge of −3 the defect was also relaxed from the structure and spin that it has in DD-RSH-CAM, which gave no clearly lower state that it holds tightly.", "With r²SCAN, VASP also relaxed the states that are stable or nearly so in a larger supercell, of 160 atoms whose images lie 13.9 Å apart, and corrected them likewise. That changed their energies by +0.06 eV at +3, 0.00 eV at +1, 0.00 eV at 0, +0.02 eV at −1, +0.01 eV at −2 and +0.02 eV at −3. HSE06 wasn't run in that cell, and its energies at those charges are given the same changes. Any other charge takes the change of the nearest one that was repeated.", "As the Fermi level rises through the gap, the defect's charge seems to go from +3 to +1, then 0, then −1, then −2. (+3/+1) isn't settled, and came out 0.19 eV above the valence-band top and 5.52 eV below the conduction-band bottom. It takes more than one electron at once (negative U), and there the charge +2 lies 0.81 eV higher. (+1/0) lies 1.23 eV above the valence-band top and 4.48 eV below the conduction-band bottom. (0/−1) lies 1.51 eV above the valence-band top and 4.21 eV below the conduction-band bottom. (−1/−2) lies 5.52 eV above the valence-band top and 0.19 eV below the conduction-band bottom.", "Counting from the valence-band top, the study from r²SCAN's energies, in HSE06's gap of 5.69 eV on r²SCAN's structure, has (+1/0) at 1.72 eV; (0/−1) at 1.96 eV; (−1/−3) at 5.28 eV.", "At a charge of −1, with two unpaired electrons and 87% of the atoms' spin on one Ni, it has 6 O at 2.14 Å, where Sc had 6 O at 2.12 Å. At a charge of 0, with one unpaired electron and 76% of the atoms' spin on one Ni, it has 6 O at 1.95 to 2.16 Å, where Sc had 6 O at 2.12 Å. At a charge of −2, with one unpaired electron and 90% of the atoms' spin on one Ni, it has 3 O at 1.99 to 2.01 Å, where Sc had 6 O at 2.12 Å (of which 3 O are now 2.82 to 2.93 Å away), and lies 0.9 Å off the site. At a charge of +1, it has 6 O at 1.92 Å, where Sc had 6 O at 2.12 Å. At a charge of +3, with two unpaired electrons and 61% of the atoms' spin on two O, it has 6 O at 1.92 Å, where Sc had 6 O at 2.12 Å.", "At a charge of −3 it can rearrange, but the best such structure that was found misses being stable by 0.12 eV where it comes nearest: it has 2 O at 1.85 Å, where Sc had 6 O at 2.12 Å (of which 4 O are now 2.54 to 3.33 Å away), and lies 1.2 Å off the site.", "The defect's own relaxation in HSE06 gained 0.50 eV at +3, 0.32 eV at +2, 0.02 eV at +1, 0.01 eV at 0, 0.01 eV at −1, 0.05 eV at −2 and 0.03 eV at −3.", "At a charge of 0 the defect can capture an electron from the conduction-band bottom, which frees 4.21 eV. The atoms then move, by 1.8 amu^½ Å in mass-weighted distance, and give 1.35 eV to phonons, so the emission peaks at 2.86 eV. Of that relaxation, 0.34 eV is the correction for the cell's size, mostly for the ions' polarisation beyond it. The motion and its forces are only those within the cell. By the forces that set off that motion, the phonons' mean energy is 69 meV, and so the Huang–Rhys factor is 19. That makes the band 0.72 eV wide at half its height in the cold, and 0.77 eV at 300 K. The two states' parabolas cross 1.5 eV up, which is the classical barrier to capture without light. Any error in HSE06's gap passes into these energies. Stiff modes rule the phonons' mean energy, so the Huang–Rhys factor is a lower bound. This isn't the light of a transition within Ni's own d or f shells, which wasn't calculated. This hybrid's light, as it's calculated here, wasn't checked against measurement.", "Where Ni has a partly filled d or f shell, its levels are less sure, since its starting structures and spins come from semilocal functionals, and a hybrid too can misplace such a shell. That near the valence-band top, and at so high a charge, (+3/+1) may not lie in the gap at all, given the error of the correction for the cell's size. That near the conduction-band bottom, and at so high a charge, (−1/−2) may not lie in the gap at all, given the error of the correction for the cell's size.", "HSE06 often makes so wide a gap too narrow, by a few tenths of an eV or, in the widest, by over 2 eV, so levels may lie further from one edge or both than is given, and one just inside the true gap may be missed.", "The search can miss holes that are trapped on separate anions, and the hybrid was given a further start for them only where its notes say so, on one choice of atoms. So a state with several holes may lie lower than any here, by some tenths of an eV or more, which would move or add levels on the valence band's side."], "on DD-RSH-CAM": ["Our DFT code then relaxed the perfect cell and 13 of the defect's structures in DD-RSH-CAM, on the same lattice. The perfect cell's atoms moved by up to 0.02 Å, which gained 0.06 eV, and the defect's structures were given the same moves beforehand. The valence-band top and the gap of 7.28 eV are DD-RSH-CAM's by our DFT code for the crystal's own cell, whose atoms were relaxed likewise, but on a k-mesh and with its symmetry kept. That widened the gap by 0.05 eV. DD-RSH-CAM's share of exact exchange falls from 100% at short range to 24% at long range, which is the inverse of the crystal's electronic permittivity, and is half way between at 0.3 Å.", "At a charge of +3, some of the holes are in a bond between the host's own O atoms. In DD-RSH-CAM the lowest such bond that we found in the perfect crystal, calculated likewise, has its own level (+2/0) 1.42 eV above the valence-band top. The defect's state in DD-RSH-CAM lies 0.74 eV higher than it would with such holes in such bonds far away, so they are taken as the host's, and that method counts no charge from +3 up. Whether a charge more positive than +2 is stable isn't known.", "At each structure's end our DFT code searched for a lower electronic state, with the net spin free. The atoms were held in that search, so it can miss a state that is lower only once they have moved. At a charge of +3 the state that counts is that search's, with opposed moments and no net spin, and lies 0.88 eV below the state with no net spin from which the search began, which is part of its gain on relaxing. At a charge of +2 the state that counts is that search's, with five unpaired electrons, and lies 0.41 eV below the state with three unpaired electrons from which the search began, which is part of its gain on relaxing. At a charge of +1 the state that counts is that search's, with opposed moments and no net spin, and lies 0.80 eV below the state with no net spin from which the search began, which is part of its gain on relaxing. At a charge of 0 the state that counts is that search's, with three unpaired electrons, and lies 0.60 eV below the state with one unpaired electron from which the search began, which is part of its gain on relaxing. At a charge of −3 the state that counts is that search's, with opposed moments and no net spin, and lies 0.74 eV below the state with no net spin from which the search began, which is part of its gain on relaxing.", "At a charge of +3 the defect was also relaxed from the structure and spin that it has in HSE06, which gave no clearly lower state that it holds tightly. At a charge of +1 the defect was also relaxed from the structure and spin that it has in HSE06, which gave no clearly lower state that it holds tightly. At a charge of 0 the defect was also relaxed from the structure and spin that it has in HSE06, which gave no clearly lower state that it holds tightly. At a charge of −3 the defect was also relaxed from the structure and spin that it has in HSE06, which gave no clearly lower state that it holds tightly.", "With r²SCAN, VASP also relaxed the states that are stable or nearly so in a larger supercell, of 160 atoms whose images lie 13.9 Å apart, and corrected them likewise. That changed their energies by +0.06 eV at +3, 0.00 eV at +1, 0.00 eV at 0, +0.02 eV at −1, +0.01 eV at −2 and +0.02 eV at −3. DD-RSH-CAM wasn't run in that cell, and its energies at those charges are given the same changes. Any other charge takes the change of the nearest one that was repeated.", "As the Fermi level rises through the gap, the defect's charge seems to go from +3 to +2, then 0, then −1. (+3/+2) isn't settled, and came out 0.70 eV above the valence-band top and 6.58 eV below the conduction-band bottom. (+2/0) lies 1.18 eV above the valence-band top and 6.10 eV below the conduction-band bottom. It takes more than one electron at once (negative U), and there the charge +1 lies 0.21 eV higher. (0/−1) lies 2.02 eV above the valence-band top and 5.25 eV below the conduction-band bottom.", "Counting from the valence-band top, the study from r²SCAN's energies, in HSE06's gap of 5.7 eV, has (+1/0) at 1.72 eV; (0/−1) at 1.96 eV; (−1/−3) at 5.28 eV. That puts (+1/0) 3.98 eV, (0/−1) 3.73 eV and (−1/−3) 0.41 eV below HSE06's conduction-band bottom.", "At a charge of −1, with two unpaired electrons and 92% of the atoms' spin on one Ni, it has 6 O at 2.15 Å, where Sc had 6 O at 2.12 Å. At a charge of 0, with three unpaired electrons and 81% of the atoms' spin on one Ni, it has 6 O at 2.03 Å, where Sc had 6 O at 2.12 Å. At a charge of +3, it has 5 O at 1.90 to 2.02 Å, where Sc had 6 O at 2.12 Å (of which 1 O is now 2.34 Å away), and lies 0.3 Å off the site, and one O atom has moved 0.9 Å off its site, and two O have formed a bond of 1.47 Å.", "At a charge of −3 it can rearrange, but the best such structure that was found misses being stable by 0.23 eV where it comes nearest: it has 2 O at 1.96 Å, where Sc had 6 O at 2.12 Å (of which 4 O are now 2.40 to 3.13 Å away), and lies 1.0 Å off the site.", "At a charge of +3 the run of a structure that isn't among the stable ones in r²SCAN didn't finish soundly, and is left out.", "The defect's own relaxation in DD-RSH-CAM gained 1.06 eV at +3, 1.59 eV at +2, 0.87 eV at +1, 0.63 eV at 0, 0.02 eV at −1, 0.07 eV at −2 and 0.83 eV at −3.", "At a charge of 0 the defect can capture an electron from the conduction-band bottom, which frees 5.25 eV. The atoms then move, by 1.4 amu^½ Å in mass-weighted distance, and give 1.15 eV to phonons, so the emission peaks at 4.10 eV. Of that relaxation, 0.36 eV is the correction for the cell's size, mostly for the ions' polarisation beyond it. The motion and its forces are only those within the cell. By the forces that set off that motion, the phonons' mean energy is 73 meV, and so the Huang–Rhys factor is 16. That makes the band 0.68 eV wide at half its height in the cold, and 0.73 eV at 300 K. The two states' parabolas cross 3.6 eV up, which is the classical barrier to capture without light. Any error in DD-RSH-CAM's gap passes into these energies. Stiff modes rule the phonons' mean energy, so the Huang–Rhys factor is a lower bound. This isn't the light of a transition within Ni's own d or f shells, which wasn't calculated. This hybrid's light, as it's calculated here, wasn't checked against measurement.", "Where Ni has a partly filled d or f shell, its levels are less sure, since its starting structures and spins come from semilocal functionals, and a hybrid too can misplace such a shell. At a charge of +3 a state with two unpaired electrons lay lowest in PBEsol, but had some of its charge in a band. So the one that was kept, with no unpaired electrons, may be an excited state, and that charge more stable than it seems.", "In the study in r²SCAN, the last hole at a charge of +2 is bound hardly more deeply, if at all, than one that traps itself in the perfect crystal, which gains 0.43 eV with its self-interaction avoided. So it may belong or pass to the host, and that charge may not be stable. In our tests on oxides of Zn, Cd or main-group metals, DD-RSH-CAM's gap was usually wider than the measured one, in nine of them by 0.7 eV on average. So this gap may be too wide, and levels may lie nearer one edge or both than is given.", "The search can miss holes that are trapped on separate anions, and the hybrid was given a further start for them only where its notes say so, on one choice of atoms. So a state with several holes may lie lower than any here, by some tenths of an eV or more, which would move or add levels on the valence band's side.", "No charge more positive than +3 was calculated, though it may reach one, so a level may be missing, and the formation energy too high."]}, "run_times": ["HSE06 single point, with a search for lower states, in our DFT code, 2 runs (80 atoms): 520 to 1,119 s each on 8 vCPUs (AMD EPYC, Intel Xeon).", "HSE06 relaxation, with a search for lower states, in our DFT code, 16 runs (80 atoms): 375 to 10,855 s each on 8 vCPUs (AMD EPYC, Intel Xeon).", "HSE06 band edges of the host in our DFT code (40 atoms): 44 s on 16 vCPUs (AMD EPYC).", "HSE06 relaxation of the host's own cell in our DFT code (40 atoms): 368 s on 8 vCPUs (Intel Xeon).", "HSE06 band edges of the host in our DFT code (40 atoms): 79 s on 8 vCPUs (AMD EPYC).", "DD-RSH-CAM single point, with a search for lower states, in our DFT code, 2 runs (80 atoms): 839 to 1,273 s each on 8 vCPUs (AMD EPYC).", "DD-RSH-CAM relaxation, with a search for lower states, in our DFT code, 13 runs (80 atoms): 539 to 20,250 s each on 8 vCPUs (AMD EPYC, Intel Xeon).", "DD-RSH-CAM band edges of the host in our DFT code, 2 runs (40 atoms): 67 to 193 s each on 16 vCPUs (AMD EPYC, Intel Xeon).", "DD-RSH-CAM relaxation of the host's own cell in our DFT code (40 atoms): 847 s on 8 vCPUs (Intel Xeon).", "DD-RSH-CAM relaxation, with a search for lower states, in our DFT code, which ended unfinished: 21,603 s on 8 vCPUs (Intel Xeon).", "HSE06 single point of a reference in our DFT code, 2 runs (1 to 2 atoms): 34 to 104 s each on 8 vCPUs (AMD EPYC).", "r²SCAN single point, with a search for lower states, in our DFT code, 5 runs (80 atoms): 65 to 134 s each on 8 vCPUs (AMD EPYC).", "r²SCAN single point of a reference in our DFT code, 2 runs (1 to 2 atoms): 5 to 11 s each on 8 vCPUs (AMD EPYC).", "G₀W₀ of the host in our DFT code (40 atoms): 17 s on 16 vCPUs (AMD EPYC).", "G₀W₀ of a doped supercell in our DFT code (80 atoms): 125 s on 16 vCPUs (Intel Xeon)."]}